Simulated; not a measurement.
{"formula": "Ba2Ni7F18", "space_group": "P-1", "property": "lattice thermal conductivity", "of": {"temperature_K": 300}, "method": {"name": "the phonons' Boltzmann equation with three-phonon, four-phonon and isotope scattering but none by spins, and wave-like tunnelling between branches, on forces from r²SCAN+U", "program": "The DFT code, phono3py 4.13 and FourPhonon 1.3, with our own scripts for the force constants", "known_error": "In our test of r²SCAN near 300 K on 44 crystals that are bonded in three dimensions, it lay typically 13% above single crystals' measured values and 50% above polycrystals', and one in ten was off by a factor of 2. None of those was a metal or a magnet, or held hydrogen."}, "notes": ["The conductivity is a mean over directions, for the perfect lattice as it is at 0 K, whether or not that survives to this temperature.", "The force constants were fitted to the forces in 142 randomly displaced supercells, with Born charges found by perturbation theory with PBEsol+U, on the crystal as relaxed in that, with a U of 6.2 eV on Ni.", "The forces are those of the ferrimagnetic state that was calculated, at 0 K. Heat that the spins carry is left out, and so is their scattering of phonons. That scattering would lower the lattice's part, above all where the spins are disordered. In our test at 300 K, MnF₂, MnO and MnTe, and NiO and Fe₂O₃ with a U, came out at 0.7 to 1.4 times their measured conductivities, but Cr₂O₃ at 3.4 times.", "The strongest bonds set the cubic forces' share, which says little of a loosely held atom.", "The carriers' medians are weighted by the heat that each mode carries, and that of the free path needn't be the product of the other two. These medians follow whichever modes still carry the heat, so more scattering can raise them.", "Branches are counted from the lowest at each wavevector.", "The phonons' mesh has 245 wavevectors, and a listed mode's share of the heat is that of all its equivalent wavevectors together. The modes nearest Γ also stand for the longer waves that the mesh misses, so their shares, and those of the lowest frequencies, depend on the mesh.", "Tunnelling between branches is in the conductivity, and is left out of the shares of the heat and of the medians.", "The heat capacity and the diffusivity too are the vibrations' alone.", "Wavevectors q are in the reciprocal axes of the conventional cell.", "The remaining notes are on the crystal's structure and ground state.", "In our tests on five chlorides and bromides, the gap in r²SCAN with a U was up to 1.5 eV too narrow. We have tested no fluoride, whose gap may be several eV too narrow.", "r²SCAN+U can choose the wrong magnetic order, or give one to a crystal that really has none."], "structure": {"cell": {"a": 6.922, "b": 7.225, "c": 7.446, "alpha": 94.44, "beta": 93.24, "gamma": 115.76}, "sites": [["Ba", "2i", 0.3132, 0.6928, 0.1339], ["Ni", "1a", 0, 0, 0], ["Ni", "2i", 0.1818, 0.3848, 0.6962], ["Ni", "2i", 0.1903, 0.8769, 0.6823], ["Ni", "2i", 0.3948, 0.2786, 0.3825], ["F", "2i", 0.0807, 0.2833, 0.929], ["F", "2i", 0.0964, 0.1249, 0.2602], ["F", "2i", 0.0986, 0.6055, 0.7796], ["F", "2i", 0.1084, 0.7717, 0.4257], ["F", "2i", 0.283, 0.0077, 0.9436], ["F", "2i", 0.2953, 0.1754, 0.6212], ["F", "2i", 0.318, 0.5128, 0.4727], ["F", "2i", 0.4802, 0.5615, 0.8232], ["F", "2i", 0.4957, 0.9224, 0.6812]], "relaxed_in": "r²SCAN+U (U = 2.4 eV on Ni)", "starting_structure": "a measured one from the Crystallography Open Database"}, "values": {"conductivity_W_per_m_K": 3.0, "conductivity_by_axis_W_per_m_K": {"a": 3.0, "b": 3.1, "c": 3.1}, "principal_conductivities_W_per_m_K": [2.7, 3.1, 3.3], "isotopically_pure_conductivity_W_per_m_K": 3.0, "conductivity_in_100_nm_grains_W_per_m_K": 2.3, "conductivity_by_axis_within_one_100_nm_grain_W_per_m_K": {"a": 2.2, "b": 2.3, "c": 2.4}, "frequency_below_which_heat_is_carried_in_100_nm_grains_cm-1": {"50%": 56, "90%": 202}, "percent_of_heat_by_the_lowest_three_branches_in_100_nm_grains": 69, "lattice_thermal_diffusivity_mm2_per_s": 1.1, "isochoric_heat_capacity_MJ_per_m3_K": 2.87, "heat_carriers": {"median_free_path_nm": 32, "median_speed_km_per_s": 2.5, "median_lifetime_ps": 9.9, "percent_of_heat_capacity_that_carries_half_the_heat": 0.49}, "frequency_below_which_heat_is_carried_cm-1": {"50%": 48, "90%": 159}, "percent_of_heat_by_frequency_cm-1": {"0 to 50": 53, "50 to 100": 30, "100 to 150": 6, "150 to 200": 3, "200 to 250": 2, "250 to 300": 1, "over 300": 4}, "percent_of_heat_by_branch": {"1": 27, "2": 28, "3": 22, "4": 2, "5": 1, "6": 1, "7 to 81": 19}, "modes_that_carry_the_most_heat": [{"branch": 3, "at": "q = (1/7, 0, 0)", "equivalent_wavevectors": 2, "frequency_cm-1": 39, "speed_km_per_s": 4.9, "lifetime_ps": 19, "percent_of_heat": 2.9}, {"branch": 3, "at": "q = (1/7, −1/7, 0)", "equivalent_wavevectors": 2, "frequency_cm-1": 42, "speed_km_per_s": 5.1, "lifetime_ps": 17, "percent_of_heat": 2.9}, {"branch": 3, "at": "q = (0, 1/7, 0)", "equivalent_wavevectors": 2, "frequency_cm-1": 38, "speed_km_per_s": 4.9, "lifetime_ps": 19, "percent_of_heat": 2.8}, {"branch": 3, "at": "q = (0, 0, 1/5)", "equivalent_wavevectors": 2, "frequency_cm-1": 43, "speed_km_per_s": 4.7, "lifetime_ps": 14, "percent_of_heat": 2.7}, {"branch": 1, "at": "q = (0, 1/7, 0)", "equivalent_wavevectors": 2, "frequency_cm-1": 21, "speed_km_per_s": 2.8, "lifetime_ps": 52, "percent_of_heat": 2.5}, {"branch": 2, "at": "q = (1/7, 0, 0)", "equivalent_wavevectors": 2, "frequency_cm-1": 22, "speed_km_per_s": 2.9, "lifetime_ps": 41, "percent_of_heat": 2.1}, {"branch": 2, "at": "q = (1/7, −1/7, 0)", "equivalent_wavevectors": 2, "frequency_cm-1": 23, "speed_km_per_s": 2.9, "lifetime_ps": 38, "percent_of_heat": 2.1}, {"branch": 2, "at": "q = (0, 1/7, 0)", "equivalent_wavevectors": 2, "frequency_cm-1": 22, "speed_km_per_s": 3.0, "lifetime_ps": 35, "percent_of_heat": 1.9}], "heat_capacity_weighted_anharmonic_linewidth_percent_of_frequency": 2.1, "cubic_forces_at_classical_thermal_displacements_percent_of_harmonic": 21, "four_phonon_percent_of_heat_carrying_phonons_scattering": 6, "tunnelling_percent_of_conductivity": 15}, "ground_state": {"method": "r²SCAN+U", "program": "dft", "energy_above_hull_meV_per_atom": 0, "magnetic_order": "ferrimagnetic"}, "notes_on_the_results": {"notes": ["The direction of the lowest principal value lies 41° from the normal to b and c.", "The conductivity would be 5% higher without four-phonon scattering, and unchanged in the relaxation-time approximation.", "Our own correction for the longest sound waves, which phono3py's mesh samples poorly, gives 15% of the conductivity.", "The grains' walls are taken to scatter every phonon. The conductivity in grains includes 0.46 W/(m K) of tunnelling, which was calculated again with the walls' scattering added to the modes' widths. The values by axis within one grain include tunnelling.", "Tunnelling isn't calculated again for the mean values without four-phonon scattering and with one isotope of each element, but is held at 0.46 W/(m K).", "By the fitted force constants, the lowest optical mode at Γ is 77 cm⁻¹, with 90% of its kinetic energy on Ba; and the lowest mode of the waves that double the cell, at q = (0, 0, 1/2), is 57 cm⁻¹, with 51% of its kinetic energy on Ba, 26% on Ni and 23% on F. A mode can be low because its atoms are heavy, so these shares needn't show which atom is held most loosely.", "A separate calculation of its harmonic spectrum, by frozen waves, found no imaginary mode at its own wavevectors."]}, "run_times": {"this_property": ["Drawing of randomly displaced supercells: 6 s on 4 vCPUs (AMD EPYC).", "r²SCAN+U single point, 146 runs (spin-polarised): from 15 s (81 atoms, 4 k-points) to 1.8 min (135 atoms, 2×2×2 k-mesh) on 16 vCPUs (AMD EPYC), summing to 1.7 h.", "PBEsol+U single point, 2 runs (27 atoms, spin-polarised): 14 s (36 k-points) and 35 s (120 k-points) on 16 vCPUs (AMD EPYC).", "PBEsol+U relaxation (27 atoms, 36 k-points, spin-polarised, 4 steps): 23 s on 16 vCPUs (AMD EPYC).", "PBEsol+U single point with band energies, 2 runs (27 atoms, 120 k-points, spin-polarised): 63 s (bands at 82 k-points) and 69 s (bands at 142 k-points) on 16 vCPUs (AMD EPYC).", "PBEsol+U DFPT permittivity and Born charges with their ground state (27 atoms, 36 k-points, further k-points of its own for the field's response, spin-polarised): 2.9 min on 16 vCPUs (AMD EPYC).", "phono3py and FourPhonon, phonon Boltzmann transport with three-phonon scattering and randomly sampled four-phonon processes, after a fit of force constants to given forces (27 atoms, 245 three-phonon q-points): 30 min on 16 vCPUs (AMD EPYC).", "Together these used 37 vCPU-hours."]}}